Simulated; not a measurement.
{"formula": "PrInO3", "space_group": "Pnma", "property": "point defect", "of": {"defect": "N on O's site", "site": ["O", "8d", 0.1971, 0.5618, 0.6945]}, "method": {"name": "HSE06 supercell at one k-point, with the atoms held where r²SCAN left them after a search in PBEsol, and corrected for its size", "program": "VASP 6.6.1, with our DFT code for the band gap and the permittivities, and pydefect 0.10.1 for the correction", "known_error": "Only two deep acceptors' levels were checked, which were 0.06 and 0.13 eV deeper than measured."}, "notes": ["A real Pr ion may take a hole itself, and turn tetravalent, so a state or level that has holes on other atoms may not be real.", "Each charge's spin was chosen at a k-point that splits degenerate levels, and in PBEsol unless another came close there, so a higher one may be the true one. Only the nearest neighbours are listed, so longer bonds may be left out.", "The remaining notes are on the crystal's structure and ground state.", "Pr is calculated as trivalent, with its 4f electrons held in the core, so their moment and levels are left out. Its PAW file is pslibrary's, regenerated with an added f projector that was set by agreement with VASP.", "Pr's filled 4f level can really lie above the anions' bands, and narrow the gap greatly.", "The gap in r²SCAN is usually too narrow, unless a real 4f level lies inside it."], "caution": "Some of these results are doubtful; see the notes after them.", "structure": {"cell": {"a": 5.958, "b": 8.205, "c": 5.676}, "sites": [["Pr", "4c", 0.0606, 0.25, 0.4812], ["In", "4a", 0, 0, 0], ["O", "4c", 0.4526, 0.25, 0.6182], ["O", "8d", 0.1971, 0.5618, 0.6945]], "relaxed_in": "r²SCAN", "starting_structure": "a calculated one from the Materials Project"}, "values": {"host_band_gap_eV": 4.21, "stable_charges": [3, 2, 1, 0, -1], "transition_levels": [{"charges": "+3/+2", "above_valence_band_eV": 0.95, "below_conduction_band_eV": 3.26}, {"charges": "+2/+1", "above_valence_band_eV": 1.33, "below_conduction_band_eV": 2.88}, {"charges": "+1/0", "above_valence_band_eV": 1.5, "below_conduction_band_eV": 2.71}, {"charges": "0/-1", "above_valence_band_eV": 1.82, "below_conduction_band_eV": 2.38}]}, "ground_state": {"method": "r²SCAN", "program": "our DFT code", "energy_above_hull_meV_per_atom": 0, "magnetic_order_without_4f_moments": "none"}, "notes_on_the_results": {"notes": ["Charges from +3 to −1 were calculated, in a supercell of 80 atoms whose images lie 11.4 Å apart. There, at one mean-value k-point, away from Γ, VASP relaxed 17 defect structures with PBEsol, and then, with r²SCAN, the best at each charge that the defect held. A relaxation stops, often at its first step in the second functional, once it is predicted to gain under 4 meV more in the first or 8 meV in the second, and that gain is counted. One that runs out of steps may have up to 50 meV left. The size correction (after Kumagai and Oba) uses a static permittivity of 18 to 22 by axis. Of two sites it is on the one that is lowest at a charge of −1, by 0.12 eV in PBEsol. Its other charges were started only there, and on another site its levels may differ.", "VASP then ran HSE06 on five of the defect's structures and on the perfect cell, with the atoms held. Those are the states that were stable in r²SCAN or might become so, and the hybrid hasn't tested any other charge. The valence-band top is the perfect cell's highest level, moved by r²SCAN's step from its k-point to the true top, and the gap of 4.2 eV is HSE06's by our DFT code. The 4f electrons of Pr are held in the core, so any band edge, level or trapping that they would bring is left out.", "As the Fermi level rises through the gap, the defect's charge goes from +3 to +2, then +1, then 0, then −1. (+3/+2) lies 0.95 eV above the valence-band top and 3.26 eV below the conduction-band bottom. (+2/+1) lies 1.33 eV above the valence-band top and 2.88 eV below the conduction-band bottom. (+1/0) lies 1.50 eV above the valence-band top and 2.71 eV below the conduction-band bottom. (0/−1) lies 1.82 eV above the valence-band top and 2.38 eV below the conduction-band bottom.", "Counting from the valence-band top, the study from r²SCAN's energies, in the same gap, has (+3/+2) at 0.94 eV; (+2/0) at 1.32 eV; (0/−1) at 1.95 eV.", "At a charge of −1, it has 2 In at 2.13 Å and 3 Pr at 2.35 to 2.81 Å, where O had 2 In at 2.17 Å and 3 Pr at 2.40 to 2.94 Å. At a charge of 0, with one unpaired electron and 77% of the atoms' spin on one N, it has 2 In at 2.19 Å and 3 Pr at 2.48 to 2.89 Å, where O had 2 In at 2.17 Å and 3 Pr at 2.40 to 2.94 Å. At a charge of +1, it has 1 O at 1.58 Å, 2 In at 2.27 to 2.31 Å and 2 Pr at 2.44 to 2.52 Å, where O had 2 In at 2.17 Å and 3 Pr at 2.40 to 2.94 Å (of which 1 Pr is now 3.64 Å away), and lies 0.7 Å off the site, and one O atom has moved 0.9 Å towards the defect's site. At a charge of +2, with one unpaired electron and 57% of the atoms' spin on one N, it has 1 O at 1.43 Å and 2 Pr at 2.46 to 2.52 Å, where O had 2 In at 2.17 Å and 3 Pr at 2.40 to 2.94 Å (of which 1 Pr is now 3.76 Å away and 2 In are now 2.45 to 2.49 Å away), and lies 0.8 Å off the site, and one O atom has moved 0.9 Å towards the defect's site. At a charge of +3, with two unpaired electrons and 86% of the atoms' spin on one N and one O, it has 1 O at 1.29 Å and 2 Pr at 2.58 to 2.68 Å, where O had 2 In at 2.17 Å and 3 Pr at 2.40 to 2.94 Å (of which 1 Pr is now 3.82 Å away and 2 In are now 2.47 to 2.66 Å away), and lies 0.9 Å off the site, and one O atom has moved 1.0 Å towards the defect's site.", "At a charge of +3, HSE06 leaves a force of 1.6 eV/Å, net of any in the perfect cell, on an atom, so that state might gain up to some tenths of an eV by relaxing.", "The charge +1 is stable by only 0.08 eV, which is within this method's error, so it may not be stable at all. HSE06 often makes so wide a gap too narrow, by a few tenths of an eV or, in the widest, by over 2 eV, so levels may lie further from one edge or both than is given, and one just inside the true gap may be missed.", "The remaining notes are on the crystal's structure and ground state.", "Learned potentials relaxed some other structures of this formula and put them higher, and DFT didn't calculate them, so one may still be lower."]}, "run_times": {"this_property": ["Our DFT code, r²SCAN single point (20 atoms, 36 k-points): 7 s on 4 vCPUs (AMD EPYC 9R45).", "Our DFT code, HSE06 single point with band energies (20 atoms, 24 k-points, bands at 2 k-points): 57 s on 16 vCPUs (AMD EPYC).", "Our DFT code, r²SCAN single point with band energies (20 atoms, 64 k-points, bands at 4 k-points): 18 s on 4 vCPUs (Intel Xeon 6975P-C).", "Our DFT code, r²SCAN DFPT Γ-point phonons, permittivity and Born charges with their ground state (20 atoms, 36 k-points, 144-point k-mesh for the field's response in a reduced basis): 27 min on 4 vCPUs (Intel Xeon 6975P-C).", "pydefect, finite-size charge corrections, 22 runs: 2 to 3 s each on 4 vCPUs, summing to 50 s.", "Its runs, timed or not, include those on the perfect crystal, and the semilocal search for the defect's structures."]}}